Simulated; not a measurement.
{"formula": "Co4N", "space_group": "Pm-3m", "property": "surface energy and work function", "of": {"face": "(1 1 0)", "termination": "half a plane of Co2N, with 2 Co at 1.31 Å beneath it as cut"}, "method": {"name": "r²SCAN on a slab", "program": "dft", "known_error": "In our r²SCAN tests on four faces of Fe and Ni, work functions were 0.25 to 1.0 eV too low, and Fe's mean surface energy matched measurement; other magnets' are untested."}, "notes": ["The slab was started in the crystal's magnetic order, and no other was tried at the face.", "The surface stress is rough: in our test on one face of a metal, it went from 0.8 to 1.9 N/m with the mesh and the thickness.", "The moments are sizes, for each element's outermost atoms, however deep those lie. Each is within a sphere whose radius is about 0.4 of its atom's shortest bond, so a change in that bond at the face changes the value by that alone.", "The cut leaves half of one plane on each side, and a face that ends in a whole plane can have very different values.", "The cut breaks 67.0 Co–Co (2.62 Å) and 10.3 Co–N (1.85 Å) bonds per nm², for the two new faces together.", "The slab is bare and stoichiometric. A learned potential (PET-OMat) chose its cut and starting positions, from which r²SCAN relaxed it. A reconstruction may have been missed, and no other thickness was tried.", "The remaining notes are on the crystal's structure and ground state.", "r²SCAN can give a metal moments that are too large, or that the real one lacks, and can choose the wrong order.", "r²SCAN puts the magnetic metals Cr, Fe and Co too low in energy beside many of their compounds, so this crystal's energy above the hull may be too high."], "values": {"surface_energy_J_per_m2": 2.06, "work_function_eV": 4.44, "tensile_surface_stress_averaged_over_directions_N_per_m": 1.6, "outer_atoms_move_out_from_slab_middle_A": {"Co": {"least": -0.35, "greatest": -0.1}, "N": 0.09}, "moment_within_spheres_of_topmost_atoms_μB": {"Co": {"least": 1.88, "greatest": 2.19}}, "their_moment_within_spheres_in_the_crystal_μB": {"Co": {"least": 1.57, "greatest": 2.15}}}, "structure": {"cell": {"a": 3.704}, "sites": [["Co", "1a", 0, 0, 0], ["Co", "3c", 0, 0.5, 0.5], ["N", "1b", 0.5, 0.5, 0.5]], "relaxed_in": "r²SCAN", "starting_structure": "a calculated one from the Materials Cloud three-dimensional crystals database, as copied in the data set Massive Atomic Diversity", "slab": {"atoms": 40, "thickness_A": 10.5, "surface_cell": {"a": 3.7, "b": 10.48, "gamma": 90.0}}}, "ground_state": {"method": "r²SCAN", "program": "dft", "energy_above_hull_meV_per_atom": 94, "magnetic_order": "ferromagnetic"}, "notes_on_the_results": {"notes": ["Another cut of this face gives 2.1 J/m², as the mean of its two sides."]}, "run_times": {"this_property": ["The learned potential PET-OMat, first guess at the structure, which DFT may not use (5 atoms): 7 s on 4 vCPUs (AMD EPYC).", "The learned potential PET-OMat, screening and relaxations of candidate slabs, 3 runs (at most 96 atoms): from 37 s (1 face) to 2.8 min (7 faces) on 16 vCPUs, summing to 4.0 min.", "r²SCAN relaxation in a fixed cell, 4 runs (spin-polarised, cell with vacuum): from 1.9 min (15 atoms, 100 k-points, 6 steps) to 74 min (40 atoms, 40 k-points, 15 steps) on 16 vCPUs (AMD EPYC), summing to 87 min.", "r²SCAN relaxation in a fixed cell (50 atoms, 28 k-points, spin-polarised, cell with vacuum, 12 steps): 93 min on 32 vCPUs (Intel Xeon).", "r²SCAN single point, 6 runs (spin-polarised): from 3.0 min (25 atoms, 121 k-points, cell with vacuum) to 19 min (40 atoms, 90 k-points, cell with vacuum) on 16 vCPUs, summing to 48 min.", "r²SCAN single point, 3 runs (5 atoms, spin-polarised): from 47 s (4,050 k-points) to 3.4 min (3,751 k-points) on 4 vCPUs (AMD EPYC), summing to 6.6 min.", "r²SCAN single point (20 atoms, 165 k-points, spin-polarised, cell with vacuum): 7.2 min on 32 vCPUs (AMD EPYC).", "Together these used 91 vCPU-hours.", "These runs were for 5 cuts of its faces together."]}}